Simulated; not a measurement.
{"reaction": "[Ru(C₂H₈N₂)(H₂O)₄]³⁺ + C₂H₈N₂ ⇌ [Ru(C₂H₈N₂)₂(H₂O)₂]³⁺ + 2 H₂O", "what": "Binding of C₂H₈N₂, to give Ru(III) with 2 × ethylenediamine, at a net charge of +3", "ligand": {"name": "ethylenediamine", "as_a_neutral_molecule": "C₂H₈N₂", "SMILES_without_its_movable_protons,_and_with_its_donors_numbered": "[NH2:1]CC[NH2:2]"}, "about": "An equilibrium in water at 25 °C and infinite dilution, of the sort that decides what wet etches, cleans and polishes dissolve and keep in solution. A complex here has one central atom, and is given in its lowest form found, with whatever number of bound waters that has. Ions and ligands are crossed to fill series, so many of these species would really precipitate, polymerise or react further, or form too slowly to be seen, and none of that is considered.", "series": ["Binding of C₂H₈N₂, to give M(III) with 2 × ethylenediamine, at a net charge of +3", "Binding of L, with a charge of 0, to give Ru(III) with 2 × L, at a net charge of +3", "Binding of C₂H₈N₂, to give Ru(III) with n × ethylenediamine, at a net charge of +3"], "method": {"solvent": "There are two models of the water, both inside a continuum. The fuller one gives each solute 12 explicit outer waters, beyond any that are bound to its centre. The other has no outer waters. The continuum has no hydrogen bonds, and hydrates small or highly charged ions too weakly, so without outer waters a reaction that neutralises charge is often too favourable by many powers of ten.", "structures": "The learned potential OrbMol-v2, with a cheap continuum and corrections from DFT, searched the number of bound waters, the donors, the protons' places, the shape and the conformation. The lowest forms were then relaxed in B3LYP-D4 by PySCF, in C-PCM water with SMD's radii, with def2-SVP on H to F, def2-TZVP on heavier atoms (less the main groups' f functions), and diffuse functions on N, chalcogens and halogens. They were ranked by their free energy in ωB97M-V, the main method, less 8 kJ/mol for each bound water, which is our estimate of its gain from outer waters. The lowest was given outer waters, as were any close second and any likely form with one or two more bound waters, which may last only among outer ones. The lowest of those was then taken, by that method and the potential's vibrations, or by DFT's own where those were in doubt. It's used in every method. The model with no outer waters uses the form from which that cluster was begun, which needn't be its own lowest. Except under its clusters, a species is described below as it is with no outer waters.", "outer_waters": "The learned potential searched about 250 arrangements of the outer waters on that form, and B3LYP-D4 relaxed the whole of the likeliest cluster in which the solute keeps its protons and ligands. Its vibrations are from one-sided differences of DFT's forces, less the potential's estimate of their anharmonic error. A solute X has the chemical potential of X(H₂O)₁₂, less that of (H₂O)₁₂ at a twelfth of the liquid's concentration. One minimum so stands for the liquid's many arrangements. Bound waters may come off as it relaxes, which leaves more than 12 outer ones, and those further ones are subtracted at water's own chemical potential. The solute's conformation isn't searched again among the waters, so it may keep an inner hydrogen bond that they would really open. A free ligand, or an ion with only water's ligands, usually has the mean of two or three independent searches. Any CCSD(T) value with outer waters is ωB97M-V's, plus what CCSD(T) changes in the reaction without them, in which each proton is for this counted as H₃O⁺ less H₂O. There is none if a species has another form among the waters.", "free_energies": "All methods share the terms for nuclear motion: a rigid rotor with B3LYP-D4's unscaled harmonic vibrations, from differences of its forces, with Grimme's free-rotor entropy for modes under about 100 cm⁻¹. Small imaginary wavenumbers, which waters' nearly free turns often give, count as real. The terms include the spin's multiplicity and the symmetry number, which for a complex and its clusters is that of its donors on the nearest ideal polyhedron, halved if it's chiral and its ligand isn't. A linear complex has the whole molecule's, if that is larger. Other forms, conformers and orbital degeneracy aren't counted. Solutes are at 1 mol/L, and water is the pure liquid.", "energies": "Final energies are single points by PySCF, in the def2-TZVPD basis with density fitting, in SMD's continuum of water at 25 °C, with SMD18's radii for Br and I and at least 2 Å for each metal. Elements past Kr have def2's scalar-relativistic core potentials, and there is no other relativity, no spin–orbit coupling and no counterpoise correction. The second continuum is C-PCM, with 1.2 times the van der Waals radii (1.32 Å for H, and at least 2.4 Å for metals) and no surface tensions. The values in a vacuum are on the same structures. There most ions with two or more negative charges don't bind their last electrons, which only the basis holds in. Open shells are unrestricted. Several fillings of the centre's open shell were tried where its levels lie close.", "water": "With outer waters, a water molecule's chemical potential is the step from (H₂O)₁₂ to (H₂O)₁₃, by the means of about 16 searches of each. Without them, it's that of one molecule in the continuum, at 55.34 mol/L.", "properties": "Charges, spins and Wiberg's bond orders are of ωB97M-V's orbitals in SMD, in intrinsic atomic orbitals that are built on the free atoms' Hartree–Fock orbitals. The frontier levels are that calculation's too, where the lowest empty one is often a diffuse state, and the dipole is about the centre of mass.", "tests": "Of 464 species that were searched again with twice the starts, 13 came out over 14 kJ/mol lower with outer waters, which is 2.5 powers of ten in a constant, and 13 as much higher. The largest fall was 25 kJ/mol. Of 925 searches of outer waters on ions that had several, 1 ended over 25 kJ/mol above their middle one, or the lower of two. Such a stray is left out, but wouldn't be noticed in a complex with a ligand, which nearly always has only one. In 189 reactions with no outer waters, ωB97M-V/def2-QZVPPD was 2.9 kJ/mol from the main method on average (4.2% of their free energies' mean size). In 189 reactions with no outer waters, ωB97M-V by Psi4 was 0.9 kJ/mol from the main method on average (1.3% of their free energies' mean size).", "runs": "The runs below include those on rival forms, whose warnings needn't apply to the forms that are used."}, "doubts": ["Some of these results are doubtful; see the notes after them."], "results": [{"model": "with 12 outer waters", "equation": "[Ru(C₂H₈N₂)(H₂O)₄]³⁺ + C₂H₈N₂ ⇌ [Ru(C₂H₈N₂)₂(H₂O)₂]³⁺ + 2 H₂O", "known_error": "Against 553 binding constants that were measured, or follow from measured constants, ωB97M-V's values with 12 outer waters were 2.5 powers of ten off on average (50% of their mean size), with a mean error of +1.8. The other methods' average misses were: PBE0-D3(BJ) 3.3, r²SCAN-D4 2.9, CCSD(T) 2.5 (on 131). Between like-charged cases that differ only in the ion or the ligand, the 2741 changes were off by 67% of their measured mean size, and 92% of the 1754 of a power of ten or more had the right sign. Within one oxidation state, the 2708 changes were off by 67% of their measured mean size, and 92% of the 1736 of a power of ten or more had the right sign. The check of ωB97M-V, whose marks were 2 powers of ten, 50% and 85%, was missed. For the 172 with a ligand that we class, like this one, as binding by two donors, the mean error was +2.3, with a standard deviation of 1.8. For the 21 with this ligand, the mean error was +2.8, with a standard deviation of 1.6. Too few have this case's charges or this ion to give an error for those.", "scatter": "Independent searches of one solute's outer waters scatter by about 6 kJ/mol, which here is a standard deviation of about 1.5 in the value.", "log₁₀ K of binding": {"ωB97M-V": 16.1, "PBE0-D3(BJ)": 17.7, "r²SCAN-D4": 14.9}, "agreement": "The 3 methods agree in sign, and span 2.8, or 17% of ωB97M-V's value. They share the structures and the model of the water, whose errors aren't in that spread."}, {"model": "with no outer waters", "equation": "[Ru(C₂H₈N₂)(H₂O)₄]³⁺ + C₂H₈N₂ ⇌ [Ru(C₂H₈N₂)₂(H₂O)₂]³⁺ + 2 H₂O", "known_error": "Against 553 binding constants that were measured, or follow from measured constants, ωB97M-V's values with no outer waters were 9.3 powers of ten off on average (185% of their mean size), with a mean error of +9.3. The other methods' average misses were: PBE0-D3(BJ) 10.0, r²SCAN-D4 10.1, LC-ωPBE-D3(BJ) 10.4, CCSD(T) 9.1 (on 188). Between like-charged cases that differ only in the ion or the ligand, the 2741 changes were off by 121% of their measured mean size, and 93% of the 1754 of a power of ten or more had the right sign. Within one oxidation state, the 2708 changes were off by 120% of their measured mean size, and 93% of the 1736 of a power of ten or more had the right sign. The check of ωB97M-V, whose marks were 2 powers of ten, 50% and 85%, was missed. For the 172 with a ligand that we class, like this one, as binding by two donors, the mean error was +9.8, with a standard deviation of 4.6. For the 21 with this ligand, the mean error was +5.5, with a standard deviation of 1.2. Too few have this case's charges or this ion to give an error for those.", "log₁₀ K of binding": {"ωB97M-V": 23.2, "PBE0-D3(BJ)": 25.1, "r²SCAN-D4": 23.6, "LC-ωPBE-D3(BJ)": 25.7}, "agreement": "The 4 methods agree in sign, and span 2.5, or 11% of ωB97M-V's value. They share the structures and the model of the water, whose errors aren't in that spread.", "in_another_continuum": {"ωB97M-V in C-PCM": 27.7}}], "free_energy's_parts_kJ_per_mol": {"ωB97M-V energy in a vacuum": -226.6, "ωB97M-V SMD solvation": 97.1, "B3LYP-D4 nuclear motion, with spin and symmetry": -2.7, "total with no outer waters": -132.3, "ωB97M-V change to the model with outer waters": 40.2, "total with 12 outer waters": -92.0}, "species": [{"species": "[Ru(C₂H₈N₂)(H₂O)₄]³⁺", "spin": "doublet", "spins_tried": ["doublet"], "ωB97M-V_⟨S²⟩": 0.754, "coordination_number": 6, "shape": "octahedral", "opposite_each_other": ["H₂O and H₂O", "H₂O and amine N of C₂H₈N₂", "H₂O and amine N of C₂H₈N₂"], "bonds_to_the_centre": [{"donor": "amine N of C₂H₈N₂", "B3LYP-D4_lengths_Å": [2.069, 2.072], "ωB97M-V_bond_orders": [0.51, 0.51]}, {"donor": "H₂O", "B3LYP-D4_lengths_Å": [2.029, 2.03, 2.119, 2.127], "ωB97M-V_bond_orders": [0.41, 0.41, 0.29, 0.29]}], "ωB97M-V_charges_e": {"Ru": 1.34, "C₂H₈N₂": 0.74, "H₂O, on average": 0.23}, "ωB97M-V_spin_on_the_centre": 0.96, "most_positive_proton": {"on": "O", "ωB97M-V_charge_e": 0.458, "B3LYP-D4_bond_length_Å": 0.974}, "ωB97M-V_levels_eV": {"highest filled": -10.53, "lowest empty": -1.509}, "ωB97M-V_dipole_D": 2.94, "ωB97M-V_SMD_solvation_energy_kJ_per_mol": -1859.4, "B3LYP-D4_zero_point_energy_kJ_per_mol": 578.3, "symmetry_number": 2, "searched": {"relaxations by the learned potential": 704, "constitutions ranked by DFT": 25, "forms that DFT began to relax": 17}, "other_forms": [{"form": "[Ru(C₂H₉N₂)(OH)(H₂O)₄]³⁺", "spin": "doublet", "shape": "octahedral", "donors": {"amine N of C₂H₉N₂": 1, "H₂O": 4, "OH": 1}, "the_ligands'_movable_protons_are_on": {"amine N": 1}, "free_energy_above_it_with_no_outer_waters_kJ_per_mol": {"ωB97M-V": 31.2, "PBE0-D3(BJ)": 29.8, "r²SCAN-D4": 20.4, "LC-ωPBE-D3(BJ)": 36.5}}], "its_clusters_with_outer_waters": [{"hydrogen_bonds_given_to_the_outer_waters": 10, "hydrogen_bonds_taken_from_them": 1, "ωB97M-V_charge_on_them_e": 0.75, "B3LYP-D4_bonds_to_the_centre_Å": {"amine N of C₂H₈N₂": [2.074, 2.091], "H₂O": [2.025, 2.043, 2.064, 2.144]}, "ωB97M-V_chemical_potential_less_that_with_no_outer_waters_kJ_per_mol": -70.4}]}, {"species": "C₂H₈N₂", "spin": "singlet", "most_positive_proton": {"on": "N", "ωB97M-V_charge_e": 0.289, "B3LYP-D4_bond_length_Å": 1.022}, "ωB97M-V_most_negative_donor's_charge_e": -0.72, "ωB97M-V_levels_eV": {"highest filled": -8.885, "lowest empty": 1.43}, "ωB97M-V_dipole_D": 0.48, "ωB97M-V_SMD_solvation_energy_kJ_per_mol": -39.3, "B3LYP-D4_zero_point_energy_kJ_per_mol": 288.7, "symmetry_number": 2, "searched": {"relaxations by the learned potential": 132, "constitutions ranked by DFT": 1, "forms that DFT began to relax": 5}, "its_clusters_with_outer_waters": [{"hydrogen_bonds_given_to_the_outer_waters": 0, "hydrogen_bonds_taken_from_them": 2, "ωB97M-V_charge_on_them_e": -0.24, "ωB97M-V_chemical_potential_less_that_with_no_outer_waters_kJ_per_mol": 13.5}, {"hydrogen_bonds_given_to_the_outer_waters": 1, "hydrogen_bonds_taken_from_them": 2, "ωB97M-V_charge_on_them_e": -0.2, "ωB97M-V_chemical_potential_less_that_with_no_outer_waters_kJ_per_mol": 15.6}, {"hydrogen_bonds_given_to_the_outer_waters": 1, "hydrogen_bonds_taken_from_them": 2, "ωB97M-V_charge_on_them_e": -0.24, "ωB97M-V_chemical_potential_less_that_with_no_outer_waters_kJ_per_mol": 13.2}]}, {"species": "[Ru(C₂H₈N₂)₂(H₂O)₂]³⁺", "spin": "doublet", "spins_tried": ["doublet"], "ωB97M-V_⟨S²⟩": 0.754, "coordination_number": 6, "shape": "octahedral", "opposite_each_other": ["H₂O and amine N of C₂H₈N₂", "H₂O and amine N of C₂H₈N₂", "amine N of C₂H₈N₂ and amine N of C₂H₈N₂"], "bonds_to_the_centre": [{"donor": "amine N of C₂H₈N₂", "B3LYP-D4_lengths_Å": [2.075, 2.075, 2.123, 2.123], "ωB97M-V_bond_orders": [0.49, 0.49, 0.4, 0.4]}, {"donor": "H₂O", "B3LYP-D4_lengths_Å": [2.095, 2.095], "ωB97M-V_bond_orders": [0.32, 0.32]}], "ωB97M-V_charges_e": {"Ru": 1.24, "C₂H₈N₂, on average": 0.66, "H₂O, on average": 0.21}, "ωB97M-V_spin_on_the_centre": 1.0, "most_positive_proton": {"on": "O", "ωB97M-V_charge_e": 0.451, "B3LYP-D4_bond_length_Å": 0.972}, "ωB97M-V_levels_eV": {"highest filled": -10.172, "lowest empty": -1.384}, "ωB97M-V_dipole_D": 3.54, "ωB97M-V_SMD_solvation_energy_kJ_per_mol": -1740.0, "B3LYP-D4_zero_point_energy_kJ_per_mol": 750.7, "symmetry_number": 1.0, "searched": {"relaxations by the learned potential": 1056, "constitutions ranked by DFT": 35, "forms that DFT began to relax": 23}, "B3LYP-D4_harmonic_wavenumbers_cm⁻¹": "95 115 132 137 142 157 186 196 204 226 246 287 316 320 332 357 372 424 436 440 454 499 526 556 565 704 726 733 754 786 798 888 889 895 896 1002 1003 1010 1012 1075 1076 1104 1107 1138 1140 1214 1216 1275 1276 1316 1316 1330 1330 1383 1384 1427 1429 1457 1459 1469 1473 1584 1585 1587 1591 1612 1616 3073 3074 3079 3079 3133 3133 3144 3145 3437 3438 3454 3456 3502 3503 3519 3519 3715 3721 3795 3801", "B3LYP-D4_atoms_Å": "Ru 0.000 0.000 0.000; N -1.376 -1.281 0.876; C -2.147 -0.581 1.946; C -2.425 0.834 1.482; N -1.135 1.445 1.063; H -0.965 -2.144 1.248; H -2.017 -1.583 0.131; H -1.524 -0.577 2.853; H -3.077 -1.125 2.163; H -3.091 0.827 0.606; H -2.903 1.424 2.277; H -0.615 1.761 1.889; H -1.310 2.288 0.507; N 1.129 -1.510 -0.976; C 2.384 -1.744 -0.211; C 2.047 -1.717 1.266; N 1.299 -0.457 1.552; H 0.585 -2.378 -1.027; H 1.350 -1.263 -1.946; H 3.084 -0.933 -0.462; H 2.846 -2.701 -0.492; H 1.390 -2.558 1.530; H 2.952 -1.770 1.887; H 0.845 -0.519 2.470; H 1.960 0.327 1.626; O -1.271 0.261 -1.644; O 1.348 1.436 -0.714; H -0.860 0.386 -2.517; H -2.039 0.857 -1.599; H 0.986 2.230 -1.143; H 2.150 1.182 -1.202", "its_clusters_with_outer_waters": [{"hydrogen_bonds_given_to_the_outer_waters": 9, "hydrogen_bonds_taken_from_them": 2, "ωB97M-V_charge_on_them_e": 0.49, "B3LYP-D4_bonds_to_the_centre_Å": {"amine N of C₂H₈N₂": [2.083, 2.086, 2.124, 2.125], "H₂O": [2.091, 2.095]}, "ωB97M-V_chemical_potential_less_that_with_no_outer_waters_kJ_per_mol": -34.1}], "the_first_cluster's_B3LYP-D4_atoms_Å": "Ru 0.000 0.000 0.000; N -1.798 -0.989 0.375; C -2.612 -0.240 1.374; C -2.443 1.244 1.110; N -0.992 1.550 1.061; H -1.685 -1.962 0.676; H -2.309 -1.040 -0.518; H -2.238 -0.500 2.373; H -3.668 -0.538 1.307; H -2.879 1.509 0.137; H -2.949 1.837 1.886; H -0.613 1.633 2.016; H -0.848 2.465 0.626; N 0.926 -1.635 -0.990; C 1.851 -2.318 -0.051; C 1.198 -2.360 1.317; N 0.760 -0.983 1.673; H 0.203 -2.296 -1.319; H 1.437 -1.344 -1.826; H 2.783 -1.737 -0.009; H 2.092 -3.333 -0.401; H 0.308 -3.005 1.301; H 1.890 -2.749 2.077; H 0.134 -1.010 2.493; H 1.574 -0.439 1.988; O -0.720 0.804 -1.796; O 1.747 1.129 -0.210; H -0.026 0.794 -2.517; H -1.079 1.742 -1.758; H 1.576 2.072 -0.506; H 2.441 0.764 -0.839; O -1.271 -3.364 -1.991; H -1.050 -3.862 -2.791; H -1.815 -2.605 -2.303; O 1.209 0.840 -3.635; H 1.356 1.807 -3.812; H 1.012 0.434 -4.492; O -1.393 3.347 -1.736; H -2.088 3.704 -1.130; H -0.525 3.627 -1.369; O 0.371 1.761 3.708; H 0.388 2.530 4.297; H 1.279 1.689 3.324; O 3.357 0.190 -2.067; H 4.144 0.718 -2.269; H 2.708 0.391 -2.783; O 1.277 3.589 -1.078; H 1.518 3.645 -2.037; H 1.740 4.318 -0.638; O -2.681 -1.045 -2.538; H -3.321 -0.843 -3.235; H -2.055 -0.291 -2.509; O 2.734 1.304 2.409; H 3.578 1.748 2.581; H 2.563 1.404 1.449; O -3.344 4.387 -0.115; H -3.998 3.710 0.118; H -2.987 4.679 0.739; O -0.628 -0.722 4.321; H -0.086 -1.140 5.006; H -0.267 0.192 4.234; O -0.983 4.371 -4.250; H -1.464 3.855 -4.915; H -1.281 4.015 -3.377; O 1.538 3.510 -3.786; H 2.221 3.930 -4.330; H 0.666 3.885 -4.082"}], "notes_on_the_results": {"doubts": ["C₂H₈N₂: In a cluster with outer waters: It has an imaginary wavenumber of 102i cm⁻¹, which was counted as real, so it may not be a minimum."]}, "run_times": ["a search by a learned potential (OrbMol-v2, with a cheap continuum), with single points by B3LYP-D4 in C-PCM water in PySCF, 4 runs (3 to 28 atoms): 18 to 581 s each on 8 vCPUs (AMD EPYC, Intel Xeon).", "relaxation of the likeliest forms by B3LYP-D4 in C-PCM water, in PySCF, 5 runs (28 to 37 atoms): 1,594 to 3,450 s each on 16 vCPUs (AMD EPYC).", "a search by a learned potential (OrbMol-v2, with a cheap continuum), with single points and forces by B3LYP-D4 in C-PCM water in PySCF, 2 runs (28 to 31 atoms): 578 to 636 s each on 8 vCPUs (Intel Xeon).", "relaxation of the likeliest forms by B3LYP-D4 in C-PCM water, in PySCF, 2 runs (3 to 12 atoms): 17 to 76 s each on 4 vCPUs (AMD EPYC).", "vibrations by B3LYP-D4 in C-PCM water, in PySCF, 2 runs (3 to 12 atoms): 5 to 132 s each on 4 vCPUs (AMD EPYC).", "def2-TZVPD single points in PySCF, in four functionals in SMD water, and in ωB97M-V also in C-PCM and a vacuum, 11 runs (3 to 31 atoms): 11 to 1,552 s each on 4 vCPUs (AMD EPYC, Intel Xeon).", "vibrations by B3LYP-D4 in C-PCM water, in PySCF, 3 runs (25 to 31 atoms): 792 to 1,385 s each on 16 vCPUs (AMD EPYC, Intel Xeon).", "a search of outer waters by a learned potential (OrbMol-v2, with a cheap continuum), 5 runs (48 to 67 atoms): 456 to 1,603 s each on 32 vCPUs (AMD EPYC, Intel Xeon).", "relaxation with outer waters by B3LYP-D4 in C-PCM water, in PySCF, 2 runs (61 to 67 atoms): 1,187 to 1,902 s each on 32 vCPUs (AMD EPYC).", "vibrations with outer waters by B3LYP-D4 in C-PCM water, in PySCF, 12 runs (48 to 67 atoms): 1,394 to 6,013 s each on 32 vCPUs (AMD EPYC, Intel Xeon).", "def2-TZVPD single points in PySCF, in three functionals in SMD water, 2 runs (61 to 67 atoms): 1,213 to 1,737 s each on 32 vCPUs (AMD EPYC).", "relaxation with outer waters by B3LYP-D4 in C-PCM water, in PySCF, 3 runs (48 atoms): 734 to 1,024 s each on 16 vCPUs (AMD EPYC).", "def2-TZVPD single points in PySCF, in three functionals in SMD water, 3 runs (48 atoms): 549 to 678 s each on 16 vCPUs (AMD EPYC).", "a search by a learned potential (OrbMol-v2, with a cheap continuum), with single points by B3LYP-D4 in C-PCM water in PySCF, 2 runs (37 atoms): 692 to 1,030 s each on 16 vCPUs (AMD EPYC).", "a search by a learned potential (OrbMol-v2, with a cheap continuum), with single points and forces by B3LYP-D4 in C-PCM water in PySCF, 2 runs (37 atoms): 822 to 935 s each on 16 vCPUs (AMD EPYC).", "def2-TZVPD single points in PySCF, in four functionals in SMD water, and in ωB97M-V also in C-PCM and a vacuum, 3 runs (34 to 37 atoms): 1,077 to 1,496 s each on 8 vCPUs (AMD EPYC, Intel Xeon)."]}